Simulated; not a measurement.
{"series": "Y adatoms on faces of Ru", "what_changes": "the face", "about": "These values are gathered from the members' own records, and the series may have further members that aren't given here. A pair of members is compared in the methods that have both. The methods disagree on it if two put it in opposite orders, each by more than any stated margin, and it's otherwise too close to tell if one is within that margin. Signs are counted likewise. A percentage is null where the mean size is within the margin. Agreement between methods doesn't show that they're right.", "quantities": [{"quantity": "barrier for hopping, in the easiest direction, in eV", "methods_and_checks": ["Plane-wave PAW in the DFT code. Sites and paths were searched on a learned potential that was corrected to each member's first method, and were converged in every semilocal one, while any hybrid's values are single points. A barrier for hopping is the highest saddle on the lowest route that was found from the adatom's lowest site to a copy of it, less that site's energy. On flat faces, mostly of metals, r²SCAN+rVV10's barriers have a median error of 26% against 87 measurements, which misses our mark of 20%."], "members": [{"member": "Ru(0001)", "note": "Its own record lists a doubt.", "r²SCAN+rVV10": 0.199, "PBEsol": 0.193, "RPBE": 0.179}, {"member": "Ru(10-10)", "note": "Its own record lists a doubt.", "PBEsol": 0.112, "r²SCAN+rVV10": 0.074, "RPBE": 0.103}], "agreement": {"margin": 0.02, "all methods": {"on_each_member's_sign": {"agree": 2, "disagree": 0}, "on_each_pair's_order": {"agree": 1, "disagree": 0}}, "PBEsol against r²SCAN+rVV10": {"on_each_member's_sign": {"agree": 2, "disagree": 0}, "on_each_pair's_order": {"agree": 1, "disagree": 0}, "mean_difference": 0.016, "mean_absolute_difference_as_percent_of_the_mean_size": 16.1, "mean_absolute_difference_in_changes_between_members_as_percent_of_their_mean_size": 35.2}, "RPBE against r²SCAN+rVV10": {"on_each_member's_sign": {"agree": 2, "disagree": 0}, "on_each_pair's_order": {"agree": 1, "disagree": 0}, "mean_difference": 0.0045, "mean_absolute_difference_as_percent_of_the_mean_size": 17.9, "mean_absolute_difference_in_changes_between_members_as_percent_of_their_mean_size": 39.2}}}, {"quantity": "adsorption energy, in eV", "methods_and_checks": ["Plane-wave PAW in the DFT code. Sites and paths were searched on a learned potential that was corrected to each member's first method, and were converged in every semilocal one, while any hybrid's values are single points. An adsorption energy is from the clean slab and the free atom, and is negative where the atom binds. Against 26 measured adsorption energies of metal atoms, nearly all on metals, r²SCAN+rVV10's median error is 26% (0.53 eV; always guessing the measured median gives 15%), and it binds too strongly in 21. That misses our mark of 10%."], "members": [{"member": "Ru(0001)", "note": "Its own record lists a doubt.", "r²SCAN+rVV10": -6.172, "PBEsol": -6.367, "RPBE": -5.282}, {"member": "Ru(10-10)", "note": "Its own record lists a doubt.", "PBEsol": -6.738, "r²SCAN+rVV10": -6.498, "RPBE": -5.614}], "agreement": {"margin": 0.02, "all methods": {"on_each_member's_sign": {"agree": 2, "disagree": 0}, "on_each_pair's_order": {"agree": 1, "disagree": 0}}, "PBEsol against r²SCAN+rVV10": {"on_each_member's_sign": {"agree": 2, "disagree": 0}, "on_each_pair's_order": {"agree": 1, "disagree": 0}, "mean_difference": -0.218, "mean_absolute_difference_as_percent_of_the_mean_size": 3.4, "mean_absolute_difference_in_changes_between_members_as_percent_of_their_mean_size": 13.8}, "RPBE against r²SCAN+rVV10": {"on_each_member's_sign": {"agree": 2, "disagree": 0}, "on_each_pair's_order": {"agree": 1, "disagree": 0}, "mean_difference": 0.887, "mean_absolute_difference_as_percent_of_the_mean_size": 14.0, "mean_absolute_difference_in_changes_between_members_as_percent_of_their_mean_size": 1.8}}}]}